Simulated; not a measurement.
{"material": "amorphous Si₇₁La₁₉Sr₁₀ oxide", "nominal_atomic_percent": {"La": 6.77, "O": 64.35, "Si": 25.31, "Sr": 3.57}, "how_its_cells_were_made": "The learned potential PET-MAD-S 1.6 cooled 6 melts of about 100 atoms (starting temperature 3700 to 4400 K) at 81 to 96 K/ps, with its pressure corrected to DFT's, to 45% of their starting temperature, and then to 300 K in a few ps. VASP, in r²SCAN+rVV10 without spin, then relaxed each glass's atoms and volume at 0 K. Springs kept the hot anions from pairing. So fast a quench leaves more disorder than a real glass has, and the composition may really crystallise or unmix.", "cell": "Number 6 of 6. One cell's values scatter about the glass's.", "atoms_in_the_cell": {"La": 6, "O": 63, "Si": 25, "Sr": 4}, "structure": {"method": "A learned potential's quench, last relaxed in r²SCAN+rVV10 by our DFT code.", "cubic_cell_side_angstrom": 11.218, "positions_angstrom": {"La": [[8.23, 9.55, 2.54], [3.79, 10.98, 6.39], [2.63, 3.29, 8.82], [9.78, 1.94, 0.39], [5.25, 8.99, 11.2], [10.84, 4.98, 9.82]], "O": [[5.66, 0.51, 5.22], [4.35, 4.8, 6.77], [1.4, 3.08, 6.37], [2.92, 1.67, 10.51], [4.32, 4.61, 0.12], [6.4, 4.43, 9.72], [1.08, 9.51, 8.63], [7.44, 2.29, 0.92], [7.18, 7.0, 2.84], [2.78, 6.73, 1.02], [5.79, 11.08, 10.53], [9.28, 11.09, 3.86], [6.89, 8.72, 4.65], [8.03, 1.61, 5.32], [9.03, 2.44, 3.02], [3.82, 10.16, 1.52], [1.85, 0.69, 5.28], [7.86, 3.74, 7.61], [2.22, 8.89, 6.41], [6.04, 11.02, 7.86], [5.95, 3.15, 5.67], [4.79, 6.57, 9.64], [8.2, 10.93, 9.51], [1.28, 2.81, 3.76], [9.22, 10.85, 0.78], [3.77, 10.06, 4.18], [3.66, 3.56, 4.52], [7.68, 8.93, 0.11], [6.14, 10.43, 2.46], [3.84, 2.24, 6.99], [10.62, 1.77, 5.15], [4.91, 8.16, 2.91], [0.75, 11.17, 10.48], [5.29, 6.45, 4.81], [7.33, 4.49, 2.33], [1.94, 5.73, 5.65], [8.89, 6.26, 1.07], [10.15, 9.23, 10.19], [10.76, 4.66, 5.69], [6.83, 1.93, 9.25], [3.4, 1.79, 2.57], [0.81, 1.54, 1.17], [4.58, 7.42, 7.1], [8.97, 8.74, 7.33], [1.85, 4.76, 10.71], [4.25, 9.06, 9.16], [0.96, 4.79, 8.02], [1.33, 8.64, 11.1], [0.11, 7.4, 7.5], [10.15, 5.59, 3.27], [6.41, 2.21, 3.3], [8.93, 3.52, 9.93], [1.39, 8.5, 2.56], [2.69, 4.37, 2.15], [0.53, 2.49, 9.92], [10.47, 4.2, 0.94], [2.42, 7.23, 8.54], [8.34, 5.05, 5.26], [9.19, 6.03, 7.63], [6.68, 6.01, 7.03], [0.17, 6.62, 1.07], [9.89, 7.17, 5.34], [6.32, 6.23, 0.48]], "Si": [[3.99, 7.6, 8.61], [4.67, 9.84, 2.87], [1.01, 2.04, 5.17], [1.37, 1.43, 10.88], [2.83, 5.1, 0.71], [7.55, 2.88, 2.38], [7.42, 5.93, 1.65], [1.43, 7.69, 1.19], [7.53, 3.37, 9.17], [6.08, 7.58, 3.92], [0.51, 9.64, 10.12], [9.79, 7.48, 6.97], [2.79, 3.1, 3.2], [8.77, 9.95, 10.7], [10.28, 5.6, 1.67], [5.22, 6.13, 6.41], [9.82, 5.62, 4.83], [8.02, 5.15, 6.87], [5.48, 5.43, 10.56], [4.37, 3.36, 5.95], [6.46, 1.83, 4.9], [1.01, 4.71, 6.38], [1.47, 8.27, 7.67], [6.65, 0.29, 9.24], [9.3, 1.41, 4.31]], "Sr": [[5.0, 1.42, 0.92], [7.69, 10.34, 6.28], [2.66, 7.58, 4.43], [1.8, 11.11, 2.8]]}}, "density": {"method": "The volume that VASP's r²SCAN+rVV10 gave after the learned potential's quench.", "known_error": "It was 4% from the measured density (root mean square) in 45 oxide glasses and dense films.", "g_per_cm3": 3.4}, "thermal_conductivity": {"method": "Calculated by the harmonic theory of Allen and Feldman, in r²SCAN+rVV10 without spin, by our plane-wave PAW DFT code. That relaxed the cell's atoms again at its volume, to 0.003 eV/Å, and found its force constants by perturbation theory, at 500 eV and Γ. They were interpolated to 4×4×4 wavevectors, with the long-ranged forces of the Born charges. A mode's diffusivity sums its couplings to the others by the heat flux, and we gave that sum's delta function a Gaussian's standard deviation of 1.4 meV, which is four spacings of the lower half of the modes. The modes have Bose–Einstein statistics, and the structure is frozen at every temperature. Anharmonicity, the long free paths of sound waves, any electrons' heat and a film's interfaces are left out.", "known_error": "It usually reads low, and it failed its check on films. For about 55 bulk oxide glasses at room temperature, it gave a median 0.8 of the measured value, and 0.65 to 1.1 for eight in ten. About a quarter of those were measured as diffusivities, which we multiplied by our own heat capacities. For 19 oxide and nitride films the median was 0.8 too, but that range was 0.5 to 1.6, and it predicted the changes between one laboratory's films no better than assuming none. In–Zn and In–Ga–Zn oxides read 0.45 to 0.75, and no oxide of Hf or Zr could be checked. Other temperatures are nearly unchecked, and the cold values can be much lower still, as Si₃N₄'s was at 100 K.", "at_300_k_w_per_m_k": 0.687, "along_x_y_and_z_at_300_k_w_per_m_k": [0.76, 0.63, 0.673], "by_temperature_w_per_m_k": {"100 K": 0.376, "150 K": 0.497, "200 K": 0.581, "250 K": 0.642, "300 K": 0.687, "400 K": 0.751, "500 K": 0.791, "600 K": 0.817}}, "dielectric_response": {"method": "Perturbation theory in r²SCAN+rVV10 by our DFT code, on a shifted 2×2×2 mesh, with the ions' part from the harmonic modes at Γ. One soft mode can dominate that part in a cell.", "known_error": "These weren't themselves checked against measurements. In 356 oxide cells both constants were a median 2% above those of a method in VASP, whose static constant erred by about 25% against measured oxides. That one was 1.6 to 1.8 times too high for five of nine films with much La or Zr, and only 0.4 to 0.6 of the four highest measured constants, those of Nb₂O₅, SrTa₂O₆, LaLuO₃ and a bismuth borate.", "electronic_dielectric_constant": 2.66, "static_dielectric_constant": 8.05, "mean_born_charges_e": {"La": 3.82, "O": -1.8, "Si": 3.23, "Sr": 2.46}}, "run_times": ["r²SCAN+rVV10 relaxation, perturbation theory with a field and Allen–Feldman sums in our DFT code (98 atoms): 479 s on 16 vCPUs (AMD EPYC)."]}